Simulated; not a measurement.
{"formula": "ZnS2", "space_group": "Pa-3", "property": "vacancy", "of": {"defect": "S vacancy", "charge": 0}, "method": {"name": "r²SCAN supercell, relaxed in a fixed cell", "program": "dft", "known_error": "In 25 pure metals the vacancy's energy was 0.3 eV from the measured one on average and up to 1.1 eV off, and five vacancies other than O's in compounds with a gap were 0.2 to 1.1 eV too low; no alloy or metallic compound was checked, and of magnetic compounds only two oxides, whose O vacancies were 0.3 and 0.9 eV too high."}, "notes": ["It is in a supercell of 72 atoms that repeats every 10.3 Å.", "Only the neutral defect was calculated, though in a crystal with a gap a charged one may cost less.", "The remaining notes are on the crystal's structure and ground state.", "The gap in r²SCAN is typically 20 to 30% too narrow, by our tests."], "caution": "Some of these results are doubtful; see the notes after them.", "values": {"formation_energy_with_its_atom_put_in_its_element_eV": 0.83, "the_same_with_no_atom_moved_eV": 1.74, "element_as": "orthorhombic S₈ (space group Fddd)", "change_of_net_moment_muB": 0.0}, "structure": {"cell": {"a": 5.949}, "sites": [["Zn", "4a", 0, 0, 0], ["S", "8c", 0.3994, 0.3994, 0.3994]], "relaxed_in": "r²SCAN", "starting_structure": "a calculated one from the Materials Project"}, "ground_state": {"method": "r²SCAN", "program": "dft", "energy_above_hull_meV_per_atom": 145, "magnetic_order": "none"}, "notes_on_the_results": {"notes": ["Relaxing moves the nearest atom, S, by 0.32 Å inwards.", "The crystal's gap in r²SCAN is 1.81 eV, and the vacancy leaves no level deep in it, and no free electrons or holes.", "A learned potential (PET-OMat) gave DFT its first guess, and found no other low minimum by pushing the atoms around this vacancy. From the undistorted crystal, DFT reached the same energy.", "The crystal lies above a mixture that has elemental S, so S's chemical potential in it may be above the element's, which would raise the energy by as much."]}, "run_times": {"this_property": ["The learned potential PET-OMat, relaxations of a supercell with a vacancy (71 atoms, 1 defect position): 56 s on 16 vCPUs (AMD EPYC).", "r²SCAN relaxation in a fixed cell, 3 runs (9 k-points): from 39 s (71 atoms, 5 steps) to 58 s (71 atoms, 6 steps) on 16 vCPUs (Intel Xeon), summing to 2.3 min.", "r²SCAN single point, 6 runs (71 atoms): from 16 s (9 k-points) to 79 s (9 k-points, spin-polarised) on 16 vCPUs, summing to 4.8 min.", "r²SCAN single point, 2 runs (12 atoms): 12 s (54 k-points) and 27 s (96 k-points) on 4 vCPUs (Intel Xeon).", "Together these used 2.2 vCPU-hours.", "Its runs, timed or not, include those on the perfect crystal, but not any shared ones behind its element's energy."]}}